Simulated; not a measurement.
{"formula": "In15GaBi4", "space_group": "P4/mmm", "property": "relaxed structure and formation energy", "method": {"name": "r²SCAN+rVV10", "program": "dft"}, "notes": ["A learned potential took the relaxation's first steps, and DFT finished it. No distortion of lower symmetry was looked for, except any that an order of spins or orbitals brings, so the crystal may be unstable against one.", "The values with spin–orbit coupling rest on a further run, with no atom moved. All the others leave it out.", "The hull is built from a list of measured and predicted phases of these elements, in the same method. Most of those were relaxed by a learned potential and then loosely by DFT, which in a few left the potential's cell as it was.", "Without spin–orbit coupling, which lowers free atoms of Tl, Pb, Bi and Po, the cohesive energy is too high.", "The states at the Fermi level are averaged over about 0.1 eV.", "A label such as In1 counts that element's sites, in the structure's order.", "The formation energy is relative to fcc In, α-Ga and rhombohedral Bi.", "Our list of phases has no other structure of this formula, so none was compared."], "values": {"formation_energy_eV_per_atom": 0.042, "energy_above_hull_meV_per_atom": 57, "cohesive_energy_eV_per_atom": 2.6, "band_gap_eV": 0.0, "states_at_fermi_level_per_eV_per_atom": 0.45, "unenhanced_sommerfeld_coefficient_mJ_per_K2_per_mol_of_atoms": 1.07, "density_g_per_cm3": 8.11, "volume_Å3_per_atom": 26.9, "magnetic_order": "none", "formation_energy_with_spin_orbit_eV_per_atom": 0.039, "band_gap_with_spin_orbit_eV": 0.0, "states_at_fermi_level_with_spin_orbit_per_eV_per_atom": 0.44, "dimensions_of_bonding": 3, "is_polar": false, "nearest_neighbours_Å": {"In–Ga": 3.16, "In–In": 3.16, "In–Bi": 3.27}, "neighbours": {"In1": "8 In at 3.16 Å and 4 Ga at 3.53 Å [distorted cuboctahedron]", "In2 and In6": "8 In at 3.27 to 3.53 Å and 4 Bi at 3.31 to 3.41 Å [cuboctahedron]", "In3 and In4": "8 In at 3.27 to 3.40 Å and 4 Bi at 3.54 Å [cuboctahedron]", "In5": "8 In (2 at 3.16, 2 at 3.40 and 4 at 3.53 Å), 2 Ga at 3.16 Å and 2 Bi at 3.27 Å", "Ga": "12 In (8 at 3.16 and 4 at 3.53 Å)", "Bi1 and Bi2": "12 In at 3.27 to 3.54 Å"}, "lowest_mixture_of_other_formulas": [{"formula": "In", "share_of_atoms": 0.55}, {"formula": "InBi", "space_group": "F-43m", "share_of_atoms": 0.4, "formation_energy_eV_per_atom": -0.04, "structure_is_from": "the Materials Project"}, {"formula": "Ga", "share_of_atoms": 0.05}], "energy_above_that_mixture_meV_per_atom": 57}, "structure": {"cell": {"a": 4.999, "c": 21.533}, "sites": [["In", "1a", 0, 0, 0], ["In", "2e", 0, 0.5, 0.5], ["In", "2g", 0, 0, 0.1971], ["In", "2g", 0, 0, 0.3985], ["In", "4i", 0, 0.5, 0.0898], ["In", "4i", 0, 0.5, 0.2951], ["Ga", "1c", 0.5, 0.5, 0], ["Bi", "2h", 0.5, 0.5, 0.1875], ["Bi", "2h", 0.5, 0.5, 0.3957]], "relaxed_in": "r²SCAN+rVV10", "before_relaxation": {"source": "a calculated one from the Alexandria database", "space_group": "P4/mmm", "cell": {"a": 5.042, "c": 22.279}, "sites": [["In", "1a", 0, 0, 0], ["In", "2e", 0, 0.5, 0.5], ["In", "2g", 0, 0, 0.194], ["In", "2g", 0, 0, 0.3973], ["In", "4i", 0, 0.5, 0.0897], ["In", "4i", 0, 0.5, 0.293], ["Ga", "1c", 0.5, 0.5, 0], ["Bi", "2h", 0.5, 0.5, 0.1855], ["Bi", "2h", 0.5, 0.5, 0.3939]]}}, "notes_on_the_results": {"notes": ["The InBi in the mixture lies 13 meV per atom below a measured form, which is in space group P4/nmm (COD 9008957).", "No moments survive from a start with parallel spins."], "on_the_method": {"known_error": "On compounds with a large volume per atom in our tests, it missed measured formation enthalpies by 0.06 eV per atom and volumes by 1.7% on average. Its competing phases and elements may have used any of our builds. Put on one zero, their energies agreed within 0.13 meV per atom in nine of ten, but about one magnetic run in fifty ended in another state."}}, "run_times": {"relaxation_and_ground_state": ["The learned potential PET-MAD, first guess at the structure, which DFT may not use (20 atoms): 10 s on 4 vCPUs (AMD EPYC).", "r²SCAN+rVV10 single point, 2 runs (20 atoms): 20 s (64 k-points, light settings) and 25 s (25 k-points, spin-polarised) on 4 vCPUs (Intel Xeon).", "r²SCAN+rVV10 single point (20 atoms, 64 k-points, spin-polarised, light settings): 16 s on 16 vCPUs (Intel Xeon).", "r²SCAN+rVV10 relaxation, 2 runs (20 atoms): 38 s (72 k-points, 10 steps) and 71 s (392 k-points, 6 steps) on 16 vCPUs (Intel Xeon).", "r²SCAN+rVV10 single point with band energies (20 atoms, 98 k-points, bands at 90 k-points): 45 s on 16 vCPUs (Intel Xeon).", "r²SCAN+rVV10 single point with density of states (20 atoms, 36 k-points, 288-point k-mesh for the density of states): 18 s on 16 vCPUs (Intel Xeon).", "r²SCAN+rVV10+SOC single point with density of states (20 atoms, 36 k-points, 288-point k-mesh for the density of states): 57 s on 16 vCPUs (Intel Xeon).", "Together these used 69 vCPU-minutes."]}}